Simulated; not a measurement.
{"formula": "CePuAl4", "space_group": "F-43m", "property": "Bader charges", "method": {"name": "r²SCAN, with Bader's analysis of the density", "program": "our DFT code", "known_error": "In our tests on over 100 crystals, our DFT code's and VASP's mean charges of an element differed by 0.01 e in the median, and by about 0.3 e at most, in perchlorates, where our DFT code's match a calculation with all the electrons."}, "notes": ["A Bader charge is not an oxidation state: in a salt it's usually smaller, and in an alloy it also counts how the atoms share the space.", "Our own script averages the atoms' charges, and gives any maximum of the density on a bond between two like atoms of a non-metal or metalloid to those atoms.", "Electrons between the atoms, as in an electride, count as an atom's unless the density has a maximum there.", "The values leave out spin–orbit coupling.", "The remaining notes are on the crystal's structure and ground state.", "r²SCAN leaves the 4f electron of trivalent Ce at the Fermi level, which can make an insulator a metal. A partly filled 4f shell has several states in r²SCAN, and a calculation can end in one that is up to 0.1 eV per atom above the lowest.", "A partly filled 5f shell has several states in r²SCAN, and a calculation can end in one that is up to 0.1 eV per atom above the lowest, with another gap and another ranking of the magnetic orders. In our tests, r²SCAN's volumes for metals with moments on plutonium ran from 6% too small to 10% too large.", "The ground state's moments on plutonium are the spins alone, without the orbital moments that spin–orbit coupling brings. The real moments on plutonium, and their order, may be quite different, and in many such metals they vanish.", "DFT can miss strong correlation in the 5f bands of plutonium, so the real states at the Fermi level may be quite different.", "r²SCAN can give a metal moments that are too large, or that the real one lacks, and can choose the wrong order."], "caution": "The crystal's structure or ground state is in some doubt; see the notes after the results.", "values": {"mean_charges_e": {"Ce": 1.01, "Pu": 0.78, "Al": -0.45}, "mean_basin_volumes_Å3": {"Ce": 21.9, "Pu": 23.3, "Al": 19.3}}, "structure": {"cell": {"a": 7.882}, "sites": [["Ce", "4a", 0, 0, 0], ["Pu", "4c", 0.25, 0.25, 0.25], ["Al", "16e", 0.6249, 0.6249, 0.6249]], "relaxed_in": "r²SCAN", "starting_structure": "a calculated one from the Alexandria database"}, "ground_state": {"method": "r²SCAN", "program": "our DFT code", "energy_above_hull_meV_per_atom": 0, "magnetic_order": "ferromagnetic", "kind_of_order_is_decided_in_this_method": false}, "notes_on_the_results": {"notes": ["The remaining notes are on the crystal's structure and ground state.", "The magnetic order is undecided, since an order that lay near or below parallel spins in rougher runs has no final run on this structure.", "A distortion to a lower symmetry strains the crystal by up to 0.9% and shifts atoms by up to 0.06 Å, which is averaged out in the structure that is given.", "Spin–orbit coupling takes the ground state's density of states at the Fermi level from 0.70 to 0.91 per eV per atom. So large a change may come from a sharp peak, and is then unreliable."]}, "run_times": {"this_property": ["Our DFT code, r²SCAN single point with Bader charges (12 atoms, 512 k-points, spin-polarised): 2.9 min on 16 vCPUs (Intel Xeon)."]}}